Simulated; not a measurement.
{"formula": "CaGe3", "space_group": "I4/mmm", "property": "electron–phonon coupling and superconductivity", "method": {"name": "Harmonic phonons and their coupling to the electrons by linear response in r²SCAN, without spin–orbit coupling, and then the isotropic Eliashberg equations, with an assumed μ* of 0.13, the conventional value (arXiv:cond-mat/9604124), which we take at the phonons' root mean square energy", "program": "dft", "known_error": "In our tests on 39 superconductors it gave 0.3 to 5.5 times the measured transition temperature, and typically 1.3 times, on 20 its λ was typically 1.5 times the value inferred from experiment, and a few metals that hardly superconduct, or don't, got transitions of up to 12 K."}, "notes": ["The mesh of phonons stands for a supercell 15 Å wide. The electrons' smearing of 0.4 eV, with which the phonons were calculated, can hide a weak charge-density wave. For the sums over the Fermi surface, the phonons and their coupling were interpolated onto a much denser mesh.", "Our own script gets the gap at 0 K, which is Δ and not 2Δ, from the isotropic transition by Mitrović's fit, the coherence length from that gap, and the penetration depth from λ and the plasma energy, as means over directions for a crystal without defects."], "caution": "Some of these results are doubtful; see the notes after them.", "values": {"electron_phonon_coupling_lambda": 0.98, "lambda_by_the_element_that_moves": {"Ca": 0.15, "Ge": 0.83}, "three_lowest_branches_share_of_lambda_percent": 21, "most_strongly_coupled_share_of_the_zone_that_gives_half_of_lambda_percent": 46, "superconducting_temperature_K": 7.0, "superconducting_temperature_at_other_mu_star_K": {"0.10": 8.5, "0.16": 5.7}, "superconducting_temperature_anisotropic_K": 7.1, "superconducting_temperature_by_mcmillans_formula_K": 7.2, "superconducting_temperature_by_allen_and_dynes_formula_K": 7.6, "superconducting_gap_meV": 1.2, "gap_spread_percent": 22, "london_penetration_depth_nm": 58, "coherence_length_nm": 66, "sommerfeld_coefficient_with_phonon_enhancement_mJ_per_K2_per_mol_of_formula_units": 6.5, "states_of_both_spins_at_fermi_level_per_eV_per_atom": 0.35, "plasma_energy_eV": 4.8, "root_mean_square_fermi_speed_1e6_m_per_s": 0.72, "coupling_weighted_logarithmic_mean_phonon_energy_meV": 11, "coupling_weighted_root_mean_square_phonon_energy_meV": 13, "lambda_times_mean_square_phonon_energy_meV2": 170, "phonon_energy_below_which_half_of_lambda_lies_meV": 10, "highest_phonon_energy_meV": 28}, "measured": ["The measured electron–phonon coupling is 0.72, by McMillan's formula from the critical temperature, from the heat capacity (assessed by Castillo Rojas, thesis, 2016).", "The measured superconducting critical temperature is 6.8 K, on a sample synthesised at high pressure (Schnelle et al., Inorganic Chemistry, 2012).", "The measured Sommerfeld coefficient is 6.31 mJ/K² per mole of formula units, from the heat capacity (quoted by Castillo Rojas, thesis, 2016).", "The coupling isn't measured directly. It is fitted to a tunnelling spectrum, or worked out from the critical temperature with an assumed Coulomb repulsion.", "A measured coefficient includes the enhancement of the electrons' mass by phonons and by spin fluctuations.", "Measured: Sommerfeld coefficient 1.58 mJ/(K² mol of atoms) (from the heat capacity)."], "structure": {"cell": {"a": 7.673, "c": 11.296}, "sites": [["Ca", "4d", 0, 0.5, 0.25], ["Ca", "4e", 0, 0, 0.1671], ["Ge", "8i", 0.3337, 0, 0], ["Ge", "16m", 0.1822, 0.1822, 0.3862]], "relaxed_in": "r²SCAN", "starting_structure": "a calculated one from the Materials Project"}, "ground_state": {"method": "r²SCAN", "program": "dft", "energy_above_hull_meV_per_atom": 164, "magnetic_order": "none"}, "notes_on_the_results": {"notes": ["Those differ slightly, which adds to the error of any difference between the runs, and can by itself fail a check.", "The anisotropic transition temperature is from equations that let the gap vary over the Fermi surface, and follow the density of states away from the Fermi level. At a quarter of that temperature, the middle 90% of the states at the Fermi level have gaps of 1.00 to 1.26 meV, a spread of 22% of their mean.", "With an eighth of the points on the mesh for the Fermi surface, λ comes out within 1%, and the transition within 0.1 K. The full mesh's density of states is within 3% of the converged one. There were 2 runs, in which the phonons' mesh, the k-points and the Fermi surface's mesh stood for supercells of the following widths. At 11, 34 and 90 Å, the softest phonons depended much on their interpolation, and λ was 1.05. The run at 15, 31 and 92 Å gave this result.", "The remaining notes are on the crystal's structure and ground state.", "Learned potentials relaxed some other structures of this formula and put them higher, and DFT didn't calculate them, so one may still be lower."]}, "run_times": {"this_property": ["r²SCAN single point, 2 runs (16 atoms): 5 s (3×3×3 k-mesh) and 36 s (7×7×7 k-mesh) on 4 vCPUs.", "r²SCAN relaxation, 2 runs (16 atoms, 5 steps): 10 s (5×5×5 k-mesh) and 11 s (7×7×7 k-mesh) on 16 vCPUs (AMD EPYC).", "r²SCAN DFPT electron–phonon coupling with its ground state, Boltzmann resistivity and Eliashberg equations (16 atoms, 243 k-points, 9-point q-mesh, 4,608-point fine k- and q-mesh): 11 h on 60 vCPUs (AMD EPYC).", "r²SCAN DFPT electron–phonon coupling with its ground state, Boltzmann resistivity and Eliashberg equations (16 atoms, 4×4×4 k-mesh, 2×2×2 q-mesh, 12×12×12 fine k- and q-mesh): 15 min on 60 vCPUs (AMD EPYC).", "Together these used 656 vCPU-hours."]}}